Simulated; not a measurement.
{"series": "recombinative desorption, as the reaction changes (crystal: Si; face: (001)-2×1; cover of the other sites: none; site: the two atoms of one dimer; site's atoms: Si and C)", "what_changes": "the reaction", "about": "These values are gathered from the members' own records, and the series may have further members that aren't given here. A pair of members is compared in the methods that have both. The methods disagree on it if two put it in opposite orders, each by more than any stated margin, and it's otherwise too close to tell if one is within that margin. Signs are counted likewise. A percentage is null where the mean size is within the margin. Agreement between methods doesn't show that they're right.", "quantities": [{"quantity": "the barrier from the lowest earlier minimum on the surface to the saddle, in eV", "methods_and_checks": ["Plane-wave PAW DFT on slabs in the DFT code, with no zero-point terms. A learned potential proposed the structures, r²SCAN+rVV10 converged them, and any other method is a single point on those. This sort of step missed our check against measurements. Against 6 measured barriers to the desorption of H₂ from Si, Ge and diamond, and of HCl and HBr from Ge, with zero-point terms added and the lowest of our mechanisms for each, r²SCAN+rVV10 was off by 0.33 eV on average (15% of their mean size), and too high in 4. On the same structures the error was 0.34 eV (15%) in HSE06-D3(BJ), 0.43 eV (19%) in rev-vdW-DF2, 0.49 eV (21%) in RPBE. Of 8 differences over 0.3 eV between those cases, r²SCAN+rVV10 had the right sign in 8, and was off by 0.63 eV (39%) on average. Most of the references rest on desorption peaks with an assumed prefactor, and are uncertain by about 15%. The largest misses, on diamond, are each for one mechanism. RPBE has no dispersion term, so can put a state that dispersion binds, as it does a large adsorbed molecule, far too high. The methods' agreement is therefore also counted without it."], "members": [{"member": "Cl* + H* → HCl(g), at the two atoms of one dimer (Si–Cl and C–H)", "r²SCAN+rVV10": 2.98, "HSE06-D3(BJ)": 3.01, "rev-vdW-DF2": 2.76, "RPBE": 2.76}, {"member": "H* + H* → H₂(g), at the two atoms of one dimer (Si–H and C–H)", "r²SCAN+rVV10": 2.78, "HSE06-D3(BJ)": 2.81, "rev-vdW-DF2": 2.66, "RPBE": 2.68}], "agreement": {"margin": 0.03, "all methods but RPBE": {"on_each_member's_sign": {"agree": 2, "disagree": 0}, "on_each_pair's_order": {"agree": 1, "disagree": 0}}, "all methods": {"on_each_member's_sign": {"agree": 2, "disagree": 0}, "on_each_pair's_order": {"agree": 1, "disagree": 0}}, "HSE06-D3(BJ) against r²SCAN+rVV10": {"on_each_member's_sign": {"agree": 2, "disagree": 0}, "on_each_pair's_order": {"agree": 1, "disagree": 0}, "mean_difference": 0.03, "mean_absolute_difference_as_percent_of_the_mean_size": 1.0, "mean_absolute_difference_in_changes_between_members_as_percent_of_their_mean_size": 0.0}, "rev-vdW-DF2 against r²SCAN+rVV10": {"on_each_member's_sign": {"agree": 2, "disagree": 0}, "on_each_pair's_order": {"agree": 1, "disagree": 0}, "mean_difference": -0.17, "mean_absolute_difference_as_percent_of_the_mean_size": 5.9, "mean_absolute_difference_in_changes_between_members_as_percent_of_their_mean_size": 50.0}, "RPBE against r²SCAN+rVV10": {"on_each_member's_sign": {"agree": 2, "disagree": 0}, "on_each_pair's_order": {"agree": 1, "disagree": 0}, "mean_difference": -0.16, "mean_absolute_difference_as_percent_of_the_mean_size": 5.6, "mean_absolute_difference_in_changes_between_members_as_percent_of_their_mean_size": 60.0}}}, {"quantity": "the largest rise on the whole way from the reactants to the products, any desorption included, in eV", "methods_and_checks": ["Plane-wave PAW DFT on slabs in the DFT code, with no zero-point terms. A learned potential proposed the structures, r²SCAN+rVV10 converged them, and any other method is a single point on those. This sort of step missed our check against measurements. Against 6 measured barriers to the desorption of H₂ from Si, Ge and diamond, and of HCl and HBr from Ge, with zero-point terms added and the lowest of our mechanisms for each, r²SCAN+rVV10 was off by 0.33 eV on average (15% of their mean size), and too high in 4. On the same structures the error was 0.34 eV (15%) in HSE06-D3(BJ), 0.43 eV (19%) in rev-vdW-DF2, 0.49 eV (21%) in RPBE. Of 8 differences over 0.3 eV between those cases, r²SCAN+rVV10 had the right sign in 8, and was off by 0.63 eV (39%) on average. Most of the references rest on desorption peaks with an assumed prefactor, and are uncertain by about 15%. The largest misses, on diamond, are each for one mechanism. RPBE has no dispersion term, so can put a state that dispersion binds, as it does a large adsorbed molecule, far too high. The methods' agreement is therefore also counted without it."], "members": [{"member": "Cl* + H* → HCl(g), at the two atoms of one dimer (Si–Cl and C–H)", "r²SCAN+rVV10": 3.15, "HSE06-D3(BJ)": 3.19, "rev-vdW-DF2": 2.9, "RPBE": 2.76}, {"member": "H* + H* → H₂(g), at the two atoms of one dimer (Si–H and C–H)", "r²SCAN+rVV10": 2.78, "HSE06-D3(BJ)": 2.81, "rev-vdW-DF2": 2.66, "RPBE": 2.68}], "agreement": {"margin": 0.03, "all methods but RPBE": {"on_each_member's_sign": {"agree": 2, "disagree": 0}, "on_each_pair's_order": {"agree": 1, "disagree": 0}}, "all methods": {"on_each_member's_sign": {"agree": 2, "disagree": 0}, "on_each_pair's_order": {"agree": 1, "disagree": 0}}, "HSE06-D3(BJ) against r²SCAN+rVV10": {"on_each_member's_sign": {"agree": 2, "disagree": 0}, "on_each_pair's_order": {"agree": 1, "disagree": 0}, "mean_difference": 0.035, "mean_absolute_difference_as_percent_of_the_mean_size": 1.2, "mean_absolute_difference_in_changes_between_members_as_percent_of_their_mean_size": 2.7}, "rev-vdW-DF2 against r²SCAN+rVV10": {"on_each_member's_sign": {"agree": 2, "disagree": 0}, "on_each_pair's_order": {"agree": 1, "disagree": 0}, "mean_difference": -0.185, "mean_absolute_difference_as_percent_of_the_mean_size": 6.2, "mean_absolute_difference_in_changes_between_members_as_percent_of_their_mean_size": 35.1}, "RPBE against r²SCAN+rVV10": {"on_each_member's_sign": {"agree": 2, "disagree": 0}, "on_each_pair's_order": {"agree": 1, "disagree": 0}, "mean_difference": -0.245, "mean_absolute_difference_as_percent_of_the_mean_size": 8.3, "mean_absolute_difference_in_changes_between_members_as_percent_of_their_mean_size": 78.4}}}, {"quantity": "the reaction energy, in eV", "methods_and_checks": ["Plane-wave PAW DFT on slabs in the DFT code, with no zero-point terms. A learned potential proposed the structures, r²SCAN+rVV10 converged them, and any other method is a single point on those. This sort of step missed our check against measurements. Against 6 measured barriers to the desorption of H₂ from Si, Ge and diamond, and of HCl and HBr from Ge, with zero-point terms added and the lowest of our mechanisms for each, r²SCAN+rVV10 was off by 0.33 eV on average (15% of their mean size), and too high in 4. On the same structures the error was 0.34 eV (15%) in HSE06-D3(BJ), 0.43 eV (19%) in rev-vdW-DF2, 0.49 eV (21%) in RPBE. Of 8 differences over 0.3 eV between those cases, r²SCAN+rVV10 had the right sign in 8, and was off by 0.63 eV (39%) on average. Most of the references rest on desorption peaks with an assumed prefactor, and are uncertain by about 15%. The largest misses, on diamond, are each for one mechanism. RPBE has no dispersion term, so can put a state that dispersion binds, as it does a large adsorbed molecule, far too high. The methods' agreement is therefore also counted without it."], "members": [{"member": "Cl* + H* → HCl(g), at the two atoms of one dimer (Si–Cl and C–H)", "r²SCAN+rVV10": 3.15, "HSE06-D3(BJ)": 3.19, "rev-vdW-DF2": 2.9, "RPBE": 2.59}, {"member": "H* + H* → H₂(g), at the two atoms of one dimer (Si–H and C–H)", "r²SCAN+rVV10": 2.19, "HSE06-D3(BJ)": 2.28, "rev-vdW-DF2": 1.97, "RPBE": 1.85}], "agreement": {"margin": 0.03, "all methods but RPBE": {"on_each_member's_sign": {"agree": 2, "disagree": 0}, "on_each_pair's_order": {"agree": 1, "disagree": 0}}, "all methods": {"on_each_member's_sign": {"agree": 2, "disagree": 0}, "on_each_pair's_order": {"agree": 1, "disagree": 0}}, "HSE06-D3(BJ) against r²SCAN+rVV10": {"on_each_member's_sign": {"agree": 2, "disagree": 0}, "on_each_pair's_order": {"agree": 1, "disagree": 0}, "mean_difference": 0.065, "mean_absolute_difference_as_percent_of_the_mean_size": 2.4, "mean_absolute_difference_in_changes_between_members_as_percent_of_their_mean_size": 5.2}, "rev-vdW-DF2 against r²SCAN+rVV10": {"on_each_member's_sign": {"agree": 2, "disagree": 0}, "on_each_pair's_order": {"agree": 1, "disagree": 0}, "mean_difference": -0.235, "mean_absolute_difference_as_percent_of_the_mean_size": 8.8, "mean_absolute_difference_in_changes_between_members_as_percent_of_their_mean_size": 3.1}, "RPBE against r²SCAN+rVV10": {"on_each_member's_sign": {"agree": 2, "disagree": 0}, "on_each_pair's_order": {"agree": 1, "disagree": 0}, "mean_difference": -0.45, "mean_absolute_difference_as_percent_of_the_mean_size": 16.9, "mean_absolute_difference_in_changes_between_members_as_percent_of_their_mean_size": 22.9}}}]}